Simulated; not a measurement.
{"formula": "CuCl2", "space_group": "C2/m", "property": "a calculation that gave no result", "of": "relaxed structure and ground state", "method": {"name": "r²SCAN-L", "program": "VASP 6.6.1", "in_general": "The crystal is relaxed with density functional theory in VASP, a plane-wave PAW code, using r²SCAN-L, a meta-GGA functional that takes the density's Laplacian in place of the orbitals' kinetic energy, with spin. DFT starts from a learned potential's guess (PET-MAD or PET-OMat) where that lies near the starting structure, and from the starting structure too where the guess goes far. A few collinear magnetic orders are tried wherever a moment survives, and the relaxation keeps the starting symmetry unless such an order lowers it. All this is at 0 K, for perfectly ordered crystals, without zero-point energy, spin–orbit coupling, a Hubbard U or long-range dispersion forces. VASP gives the energies, forces and stresses, and our own optimiser moves the atoms and the cell, with the stress corrected for the finite cutoff. With moments it converges badly in VASP at these settings. In our tests on 16 small magnets a tenth of its runs failed, and only four crystals had a result after four or more hours on 16 CPUs. Four elements that it doesn't take here converged in it to energies that seem too low by over 0.1 eV per atom, and a compound could do the same."}, "notes": ["Its times may leave out other runs that it had begun."], "structure": {"relaxed_in": null, "starting_structure": "a measured one from the Crystallography Open Database", "before_relaxation": {"space_group": "C2/m", "cell": {"a": 6.904, "b": 3.299, "c": 6.635, "beta": 119.5}, "sites": [["Cu", "2a", 0, 0, 0], ["Cl", "4i", 0.2754, 0, 0.7706]]}}, "notes_on_the_results": {"notes": ["The electrons settled in another state when the bands were calculated."]}, "run_times": {"this_calculation": ["VASP, r²SCAN-L single point, 13 runs (light settings): from 35 s (3 atoms, 144 k-points) to 4.1 min (6 atoms, 72 k-points, spin-polarised) on 4 vCPUs, summing to 31 min.", "VASP, r²SCAN-L single point, 5 runs (spin-polarised): from 2.4 min (12 atoms, 48 k-points, light settings) to 6.0 min (3 atoms, 384 k-points) on 16 vCPUs, summing to 20 min.", "The learned potential PET-OMat, finite-difference Hessian to precondition DFT's relaxation, 6 runs: from 8 s (3 atoms) to 12 s (12 atoms) on 4 vCPUs (AMD EPYC), summing to 60 s.", "VASP, r²SCAN-L relaxation, 4 runs (spin-polarised): from 19 min (3 atoms, 324 k-points, 3 steps) to 56 min (6 atoms, 240 k-points, 9 steps) on 16 vCPUs, summing to 2.2 h.", "VASP, r²SCAN-L relaxation, 2 runs (12 atoms, spin-polarised): 77 min (120 k-points, 7 steps) and 92 min (36 k-points, 10 steps) on 32 vCPUs (AMD EPYC).", "VASP, r²SCAN-L relaxation, with its SCF unconverged (12 atoms, 120 k-points, spin-polarised): 3.7 h on 32 vCPUs (AMD EPYC).", "VASP, check of an input that wasn't run, unfinished: 2 s on 32 vCPUs (AMD EPYC).", "VASP, r²SCAN-L single point with band energies, 2 runs (12 atoms, 120 k-points, bands at 305 k-points, spin-polarised): 12 to 27 min each on 32 vCPUs (AMD EPYC).", "Together these used 270 vCPU-hours."]}}